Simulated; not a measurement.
{"formula": "RbSm(CO3)2", "space_group": "C2/c", "property": "phonon spectrum", "method": {"name": "harmonic phonons by finite displacements in r²SCAN", "program": "Our DFT code for the forces and phonopy 4.13 for the interpolation, with our own scripts for the force constants and sums", "known_error": "In our tests of r²SCAN on insulators without moments, the highest optical frequency at Γ, without any longitudinal shift, was typically 1.3% from the measured one (91 crystals) and the entropy at 298 K 1.2% (62), with nine in ten within about 6 and 4%, but one soft polar mode was 30% too low."}, "notes": ["The force constants are from frozen waves at 6 distinct wavevectors, on a superlattice that is at least 13 Å across.", "The LO–TO splitting is from Born charges and ε∞ found by perturbation theory in our DFT code with r²SCAN.", "The optical frequencies at Γ are without the shift of the longitudinal modes.", "The sums over the modes are given whether or not the crystal survives to each temperature, and leave out anharmonicity and thermal expansion.", "The sums also lack the part of the 4f electrons that are held in the core.", "An instability between the calculated wavevectors could be missed, as could a weak one to a uniform strain.", "The Debye temperature is that of a Debye spectrum with the same mean frequency, and can lie far from the usual one, which rests on the sound waves.", "Wavevectors q are in the reciprocal axes of the conventional cell.", "Our tests of these vibrations against measurement had no crystal with a partly filled 4f shell in the core.", "The remaining notes are on the crystal's structure and ground state.", "Sm is calculated as trivalent, with its 4f electrons held in the core, so their moment and levels are left out. Its PAW file is pslibrary's, regenerated with an added f projector that was set by agreement with VASP.", "Sm's empty 4f level may really lie below the conduction band, and narrow the gap.", "The gap in r²SCAN is usually too narrow, unless a real 4f level lies inside it."], "caution": "Some of these results are doubtful; see the notes after them.", "structure": {"cell": {"a": 8.803, "b": 9.589, "c": 7.154, "beta": 111.08}, "sites": [["Rb", "4e", 0, 0.1159, 0.25], ["Sm", "4e", 0, 0.5982, 0.25], ["C", "8f", 0.2279, 0.3786, 0.2531], ["O", "8f", 0.0865, 0.3829, 0.107], ["O", "8f", 0.1738, 0.2212, 0.73], ["O", "8f", 0.2407, 0.0212, 0.6198]], "relaxed_in": "r²SCAN", "starting_structure": "a calculated one from the Materials Project"}, "values": {"has_imaginary_modes": false, "highest_frequency_cm-1": 1628, "optical_frequencies_at_gamma_cm-1": [60, 62, 69, 70, 83, 87, 95, 99, 101, 113, 124, 128, 133, 139, 144, 146, 154, 162, 171, 181, 185, 202, 205, 214, 216, 225, 241, 244, 264, 284, 285, 319, 329, 660, 664, 666, 671, 743, 744, 752, 761, 848, 849, 850, 851, 1096, 1098, 1098, 1105, 1354, 1395, 1407, 1410, 1504, 1513, 1515, 1517], "highest_longitudinal_frequency_at_gamma_cm-1": 1625, "frequencies_at_zone_boundary_cm-1": {"q = (1/2, 1/2, 0)": [31, 51, 55, 56, 73, 74, 75, 89, 92, 99, 109, 119, 122, 129, 130, 132, 138, 148, 156, 156, 170, 175, 187, 191, 210, 212, 217, 226, 229, 243, 256, 272, 287, 304, 319, 343, 662, 665, 666, 669, 739, 743, 748, 754, 848, 850, 850, 852, 1098, 1100, 1101, 1102, 1380, 1395, 1404, 1407, 1511, 1512, 1538, 1599], "q = (0, 0, 1/2)": [41, 41, 48, 48, 66, 66, 80, 80, 90, 90, 94, 94, 114, 114, 130, 130, 138, 138, 151, 151, 170, 170, 188, 188, 206, 206, 216, 216, 244, 244, 261, 261, 300, 300, 318, 318, 661, 661, 669, 669, 745, 745, 757, 757, 849, 849, 852, 852, 1098, 1098, 1102, 1102, 1390, 1390, 1428, 1428, 1502, 1502, 1523, 1523], "q = (1/2, 1/2, 1/2)": [43, 45, 54, 65, 73, 81, 81, 88, 90, 103, 105, 108, 123, 129, 132, 136, 142, 146, 149, 160, 169, 175, 184, 190, 212, 212, 217, 220, 242, 244, 263, 282, 297, 307, 309, 321, 662, 665, 666, 670, 741, 741, 748, 753, 849, 850, 850, 854, 1097, 1098, 1102, 1103, 1372, 1377, 1408, 1416, 1500, 1520, 1554, 1566], "q = (1, 0, 0)": [50, 59, 65, 66, 78, 80, 87, 88, 91, 94, 114, 127, 131, 133, 134, 139, 149, 151, 154, 173, 175, 182, 183, 200, 206, 214, 225, 225, 229, 243, 266, 275, 286, 299, 322, 353, 664, 664, 667, 669, 738, 739, 741, 746, 847, 850, 851, 853, 1099, 1100, 1101, 1102, 1373, 1383, 1398, 1420, 1487, 1496, 1571, 1628], "q = (1, 0, 1/2)": [59, 59, 75, 75, 78, 78, 83, 83, 99, 99, 113, 113, 132, 132, 144, 144, 149, 149, 164, 164, 178, 178, 186, 186, 211, 211, 218, 218, 239, 239, 276, 276, 301, 301, 331, 331, 665, 665, 667, 667, 739, 739, 742, 742, 848, 848, 852, 852, 1099, 1099, 1102, 1102, 1382, 1382, 1402, 1402, 1491, 1491, 1594, 1594]}, "dispersion_cm-1": {"(ζ, 0, 0)": {"ζ = 0": [0, 0, 0, 60, 62, 69, 70, 83, 87, 95, 99, 104, 115, 124, 128, 133, 139, 144, 146, 160, 171, 174, 181, 185, 203, 205, 214, 216, 234, 241, 244, 264, 284, 319, 329, 348, 660, 664, 666, 671, 744, 744, 752, 761, 849, 849, 850, 851, 1097, 1098, 1098, 1105, 1395, 1407, 1410, 1423, 1504, 1515, 1517, 1569], "ζ = 1/2*": [48, 48, 57, 73, 74, 79, 89, 89, 91, 96, 109, 111, 118, 121, 129, 130, 130, 146, 147, 164, 173, 176, 184, 193, 209, 210, 215, 223, 229, 245, 254, 271, 286, 309, 320, 349, 663, 663, 666, 672, 741, 742, 746, 752, 848, 850, 851, 852, 1098, 1098, 1101, 1104, 1384, 1392, 1408, 1421, 1494, 1501, 1551, 1597], "ζ = 1": [50, 59, 65, 66, 78, 80, 87, 88, 91, 94, 114, 127, 131, 133, 134, 139, 149, 151, 154, 173, 175, 182, 183, 200, 206, 214, 225, 225, 229, 243, 266, 275, 286, 299, 322, 353, 664, 664, 667, 669, 738, 739, 741, 746, 847, 850, 851, 853, 1099, 1100, 1101, 1102, 1373, 1383, 1398, 1420, 1487, 1496, 1571, 1628]}, "(0, ζ, 0)": {"ζ = 0": [0, 0, 0, 60, 62, 69, 70, 83, 87, 95, 99, 101, 113, 127, 128, 139, 139, 144, 146, 154, 162, 171, 181, 190, 202, 205, 216, 225, 237, 241, 244, 284, 285, 314, 329, 338, 660, 665, 666, 671, 743, 744, 752, 762, 848, 850, 851, 851, 1096, 1098, 1098, 1105, 1354, 1395, 1407, 1414, 1504, 1513, 1515, 1625], "ζ = 1/2*": [17, 54, 60, 66, 72, 74, 77, 89, 91, 107, 115, 116, 123, 123, 132, 135, 140, 145, 147, 156, 167, 177, 187, 192, 205, 214, 215, 225, 232, 244, 256, 278, 288, 311, 318, 346, 662, 663, 667, 670, 741, 741, 748, 753, 848, 850, 851, 853, 1096, 1099, 1101, 1104, 1362, 1389, 1404, 1415, 1502, 1506, 1539, 1627], "ζ = 1": [50, 59, 65, 66, 78, 80, 87, 88, 91, 94, 114, 127, 131, 133, 134, 139, 149, 151, 154, 173, 175, 182, 183, 200, 206, 214, 225, 225, 229, 243, 266, 275, 286, 299, 322, 353, 664, 664, 667, 669, 738, 739, 741, 746, 847, 850, 851, 853, 1099, 1100, 1101, 1102, 1373, 1383, 1398, 1420, 1487, 1496, 1571, 1628]}, "(0, 0, ζ)": {"ζ = 0": [0, 0, 0, 60, 65, 69, 70, 83, 87, 95, 99, 104, 115, 124, 128, 133, 139, 144, 146, 157, 171, 178, 181, 185, 205, 205, 214, 216, 240, 241, 244, 264, 284, 319, 327, 329, 660, 664, 666, 671, 743, 744, 752, 761, 849, 850, 851, 851, 1097, 1098, 1101, 1105, 1395, 1407, 1410, 1437, 1504, 1515, 1517, 1519], "ζ = 1/4*": [22, 28, 48, 57, 64, 71, 72, 81, 83, 92, 97, 99, 114, 121, 128, 132, 138, 143, 147, 156, 171, 172, 185, 187, 205, 206, 215, 216, 242, 245, 247, 265, 286, 319, 319, 324, 661, 662, 668, 671, 744, 745, 754, 759, 849, 850, 850, 852, 1097, 1099, 1101, 1104, 1391, 1398, 1417, 1435, 1502, 1508, 1521, 1522], "ζ = 1/2": [41, 41, 48, 48, 66, 66, 80, 80, 90, 90, 94, 94, 114, 114, 130, 130, 138, 138, 151, 151, 170, 170, 188, 188, 206, 206, 216, 216, 244, 244, 261, 261, 300, 300, 318, 318, 661, 661, 669, 669, 745, 745, 757, 757, 849, 849, 852, 852, 1098, 1098, 1102, 1102, 1390, 1390, 1428, 1428, 1502, 1502, 1523, 1523]}}, "density_of_states": {"bin_width_cm-1": 100, "percent_of_modes": [16, 24, 15, 5, 0, 0, 7, 7, 7, 0, 3, 3, 0, 4, 4, 5, 1]}, "mean_frequency_cm-1": 518, "mean_frequency_by_element_cm-1": {"Rb": 86, "Sm": 138, "C": 1008, "O": 490}, "debye_temperature_of_the_mean_frequency_K": 993, "widest_gap_cm-1": 307, "branch_groups": [{"branches": 36, "range_cm-1": [0, 353], "kinetic_energy_percent": {"O": 60, "Rb": 17, "Sm": 17}}, {"branches": 4, "range_cm-1": [660, 673], "kinetic_energy_percent": {"O": 92}}, {"branches": 4, "range_cm-1": [738, 762], "kinetic_energy_percent": {"O": 91}}, {"branches": 4, "range_cm-1": [847, 856], "kinetic_energy_percent": {"C": 79, "O": 21}}, {"branches": 4, "range_cm-1": [1095, 1105], "kinetic_energy_percent": {"O": 98}}, {"branches": 4, "range_cm-1": [1354, 1471], "kinetic_energy_percent": {"C": 71, "O": 29}}, {"branches": 4, "range_cm-1": [1487, 1628], "kinetic_energy_percent": {"C": 72, "O": 28}}], "zero_point_energy_meV_per_atom": 96.3, "vibrational_free_energy_meV_per_atom": {"50 K": 96, "100 K": 93, "200 K": 81, "298 K": 62, "600 K": -28, "1000 K": -197}, "vibrational_entropy_J_per_K_mol_atoms": {"50 K": 2.6, "100 K": 7.6, "200 K": 15.7, "298 K": 21.7, "600 K": 34.8, "1000 K": 46.0}, "isochoric_heat_capacity_J_per_K_mol_atoms": {"50 K": 4.8, "100 K": 9.7, "200 K": 13.8, "298 K": 16.3, "600 K": 20.8, "1000 K": 23.1}, "isochoric_specific_heat_at_298_K_J_per_g_K": 0.458, "mean_on_site_force_constant_N_per_m": {"Rb": 44, "Sm": 224, "C": 894, "O": 388}, "rms_displacement_along_one_axis_at_298_K_Å": null, "rms_displacement_along_one_axis_at_0_K_Å": null, "rms_displacement_by_axis_at_298_K_Å": null}, "ground_state": {"method": "r²SCAN", "program": "our DFT code", "energy_above_hull_meV_per_atom": 0, "magnetic_order_without_4f_moments": "none"}, "notes_on_the_results": {"notes": ["No mode is imaginary at the wavevectors that were calculated. Between them the interpolation dips to 7i cm⁻¹ in a few modes, which is probably its own error. Calculated directly at q = (0, 1/4, 0), where it gave 7i, the lowest mode is 16 cm⁻¹.", "The zone's boundary is listed only where a wave doubles the cell. The softest mode there has 57% of its kinetic energy on Sm, 27% on O and 11% on Rb.", "The displacements are unsettled and may be far off, and the sums at 50 to 200 K are less sure than the rest, since they rest on the longest waves, which the interpolation makes too soft.", "The dispersion's lines are in the reciprocal axes of the conventional cell, and run from Γ up to the wave that doubles the primitive cell. A point with * is interpolated, which is least sure for the lowest branches, and can make a real mode imaginary. At ζ = 0 the longitudinal modes have their shift for that direction. Here the interpolation may well make the lowest modes too soft."]}, "run_times": {"this_property": ["Our DFT code, r²SCAN single point (20 atoms, 4×4×4 k-mesh): 21 s on 4 vCPUs (AMD EPYC).", "Our DFT code, r²SCAN single point, 155 runs: from 9 s (20 atoms, 4×4×4 k-mesh) to 2.8 min (160 atoms, 10 k-points) on 16 vCPUs (AMD EPYC), summing to 86 min.", "Our DFT code, r²SCAN DFPT permittivity and Born charges with their ground state (20 atoms, 45 k-points): 89 s on 16 vCPUs (AMD EPYC).", "phonopy, phonon spectrum and thermal properties from given force constants (20 atoms): 17 s on 4 vCPUs (Intel Xeon).", "phonopy, phonon density of states from given force constants (20 atoms): 5 s on 4 vCPUs (Intel Xeon).", "phonopy, phonon dispersion from given force constants (20 atoms): 2 s on 4 vCPUs (Intel Xeon).", "Together these used 23 vCPU-hours."]}}